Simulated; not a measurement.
{"formula": "MgZnO2", "space_group": "Pmc2_1", "property": "a dopant's or impurity's charge states, levels and formation energy", "of": {"defect": "Nb on Mg's site"}, "series": ["Guests on Mg's site in MgZnO2 (Pmc2_1)", "Nb on Mg's site in different crystals"], "results": {"r²SCAN": {"method": {"name": "r²SCAN supercell at one k-point, searched from several starting structures in PBEsol, corrected for its size, and set against HSE06's band edges, with the energies of the states that are stable or nearly so from a larger supercell of 160 atoms", "program": "VASP 6.6.1 for the supercells and the alignment of the band edges, and our DFT code for the host's permittivities, gap in HSE06 and competing phases, with our own scripts for the search, the relaxations and the size correction", "known_error": "As it's run here, against 33 measured levels of 4d and 5d metals on a site (21 in Si or Ge), this method was 0.18 eV off on average, or 14% of the gap (35% at worst), and mostly too high, where guessing mid-gap is 26% off. Any that it didn't find in the gap (5) count as at its edge. That passed our mark. The tests of the method as it's run here weren't blind: the calculation, and our rules for which values count, were refined after results on those cases had been seen, though nothing was fitted to them. Formation energies were checked only for 8 interstitial 3d metals in Si, and were 0.43 eV (16%) from measured ones on average, and mostly too low.", "formation_energies": "They are VASP's, all lowered by 0.21 eV, which is our DFT code's difference from it on single points at a charge of +3, each with its own elements. That is because VASP's PAW files here are lighter."}, "values": {"host_band_gap_in_HSE06_eV": 3.87, "stable_charges": [3, 2, 1, 0], "further_charges_may_be_stable": true, "transition_levels": [{"charges": "+3/+2", "above_valence_band_eV": 2.52, "below_conduction_band_eV": 1.35}, {"charges": "+2/+1", "above_valence_band_eV": 3.64, "below_conduction_band_eV": 0.23}, {"charges": "+1/0", "above_valence_band_eV": null, "below_conduction_band_eV": null}], "formation_energy_with_fermi_level_at_valence_band_top_eV": {"+3": -6.19, "+2": -3.67, "+1": -0.03, "0": null}, "formation_energy_with_fermi_level_in_mid_gap_eV": -0.39, "growth_for_these_energies": {"favours_the_defect": "most", "chemical_potentials_from_elements_at_0_K_eV": {"Nb": -2.41, "Mg": -2.66}, "in_equilibrium_with": ["the phases into which the crystal would decompose, in its place", "elemental Zn", "solid ZnO from the Materials Project", "solid MgO from the Materials Project", "solid Mg₄Nb₂O₉ from the Materials Project"]}, "unpaired_electrons": {"+3": 0, "+2": 1, "+1": 2}, "capture_of_a_carrier": {"charge_before": 2, "captures": "hole", "zero_phonon_line_eV": 2.52, "relaxation_energy_eV": 1.14, "mean_phonon_energy_meV": 71, "huang_rhys_factor": 16.1, "classical_barrier_to_nonradiative_capture_eV": 0.42, "emission_peak_if_radiative_eV": 1.38, "emission_width_at_300_K_eV": 0.71}}, "bader_charges": {"method": "Bader's partition of r²SCAN's density in our DFT code, on VASP's structures and spins, in units of e. They are usually much smaller than formal charges.", "by_the_cell's_charge": {"+3": {"guest": 2.73, "atom_that_it_replaces": 1.74, "nearest_neighbours": [{"element": "O", "count": 4, "mean_charge": -1.27, "in_the_perfect_crystal": -1.5}]}, "+2": {"guest": 2.36, "atom_that_it_replaces": 1.74, "nearest_neighbours": [{"element": "O", "count": 4, "mean_charge": -1.34, "in_the_perfect_crystal": -1.5}]}, "+1": {"guest": 2.26, "atom_that_it_replaces": 1.74, "nearest_neighbours": [{"element": "O", "count": 4, "mean_charge": -1.36, "in_the_perfect_crystal": -1.5}]}}}, "second_code": {"method": "Our DFT code repeated the stable states in r²SCAN as single points on VASP's structures and spins, with its own PAW files and its own energies of the elements. It then searched each for a lower electronic state, with the spin free and the atoms held. The structures, the band edges, any change in a larger supercell and any hydrogen-like estimate are taken from the first calculation, so those aren't checked.", "levels_above_valence_band": {"(+3/+2)": {"VASP_eV": 2.52, "dft_eV": 2.57, "difference_as_percent_of_the_gap": 1.4}, "(+2/+1)": {"VASP_eV": 3.64, "dft_eV": 3.66, "difference_as_percent_of_the_gap": 0.5}}, "formation_energy_from_the_elements_in_mid_gap": {"dft_eV": -0.14}, "search_by_charge": {"+3": "It found no state more than 0.05 eV lower.", "+2": "It found no state more than 0.05 eV lower.", "+1": "It found no state more than 0.05 eV lower."}}, "g0w0": {"method": "Our DFT code ran G₀W₀ from r²SCAN, without spin–orbit coupling, on the host's own cell, with a k-mesh of 4×3×3, and on the defect's closed shells, with the supercell's 64 sites and one k-point. A closed shell's quasiparticle gives the level with the atoms held, and our own code corrects that for the cell's size, taking its charge as a point. VASP's energy of the relaxation that follows is added where an electron leaves, and subtracted where one arrives. A level that takes several electrons at once is the mean of its steps. These levels weren't converged in the cell's size or checked against measurements, and a d or f level can depend strongly on the functional from which G₀W₀ starts.", "host's_gap_eV": 4.8, "levels": {"(+3/+2)": {"r²SCAN's_level_as_percent_of_HSE06's_gap": 65, "doubt": "Our DFT code warned of this quasiparticle, or it mixes several of r²SCAN's orbitals.", "G₀W₀'s_level_above_its_valence_band_eV": 3.17, "as_percent_of_its_gap": 66, "steps": [{"from_charge": 3, "to_charge": 2, "G₀W₀'s_level_with_the_atoms_held_eV": 3.9, "r²SCAN's_relaxation_energy_eV": 0.79, "change_in_a_larger_supercell_eV": 0.07}]}}}}, "HSE06": {"method": {"name": "HSE06 supercell at one k-point, with the atoms relaxed from where r²SCAN left them after a search in PBEsol, and corrected for its size, with r²SCAN's changes of energy in a larger supercell of 160 atoms", "program": "Our DFT code, after the semilocal runs in VASP 6.6.1, with our own scripts for the search, the relaxations and the size correction", "known_error": "As it's run here, against 33 measured levels of 4d and 5d metals on a site (21 in Si or Ge), this method was 0.12 eV off on average, or 10% of the gap (32% at worst), and mostly too high, where guessing mid-gap is 26% off. Any that it didn't find in the gap (6) count as at its edge. That passed our mark. The tests of the method as it's run here weren't blind: the calculation, and our rules for which values count, were refined after results on those cases had been seen, though nothing was fitted to them."}, "values": {"host_band_gap_eV": 3.87, "stable_charges": [3, 2, 1, 0], "further_charges_may_be_stable": true, "transition_levels": [{"charges": "+3/+2", "above_valence_band_eV": 2.48, "below_conduction_band_eV": 1.38}, {"charges": "+2/+1", "above_valence_band_eV": 3.56, "below_conduction_band_eV": 0.31, "doubt": "One of its states may have a widely spread carrier, so it is less sure"}, {"charges": "+1/0", "above_valence_band_eV": null, "below_conduction_band_eV": null}], "capture_of_a_carrier": {"charge_before": 2, "captures": "hole", "zero_phonon_line_eV": 2.48, "relaxation_energy_eV": 1.3, "mean_phonon_energy_meV": 74, "huang_rhys_factor": 17.7, "classical_barrier_to_nonradiative_capture_eV": 0.27, "emission_peak_if_radiative_eV": 1.18, "emission_width_at_300_K_eV": 0.77}}}, "DD-RSH-CAM": {"method": {"name": "DD-RSH-CAM supercell at one k-point, with the atoms relaxed from where r²SCAN left them after a search in PBEsol, and corrected for its size, with r²SCAN's changes of energy in a larger supercell of 160 atoms", "program": "Our DFT code, after the semilocal runs in VASP 6.6.1, with our own scripts for the search, the relaxations and the size correction", "known_error": "As it's run here, against 31 measured levels of 4d and 5d metals on a site (21 in Si or Ge), this method was 0.17 eV off on average, or 13% of the gap (32% at worst), and mostly too high, where guessing mid-gap is 25% off. Any that it didn't find in the gap (6) count as at its edge. That passed our mark. It gave no value for 2 more. The tests of the method as it's run here weren't blind: the calculation, and our rules for which values count, were refined after results on those cases had been seen, though nothing was fitted to them."}, "values": {"host_band_gap_eV": 5.73, "stable_charges": [3, 2, 1, 0], "further_charges_may_be_stable": true, "transition_levels": [{"charges": "+3/+2", "above_valence_band_eV": 3.62, "below_conduction_band_eV": 2.11}, {"charges": "+2/+1", "above_valence_band_eV": 4.33, "below_conduction_band_eV": 1.4}, {"charges": "+1/0", "above_valence_band_eV": null, "below_conduction_band_eV": null}], "capture_of_a_carrier": {"charge_before": 2, "captures": "hole", "zero_phonon_line_eV": 3.62, "relaxation_energy_eV": 1.51, "mean_phonon_energy_meV": 78, "huang_rhys_factor": 19.4, "classical_barrier_to_nonradiative_capture_eV": 0.74, "emission_peak_if_radiative_eV": 2.11, "emission_width_at_300_K_eV": 0.85}}}}, "formation_energy_from_the_elements_in_mid_gap": {"about": "The guest comes from its element at 0 K, and any atom that it replaces returns to its own, so no compound limits their chemical potentials. The Fermi level is in the middle of HSE06's gap, and each method has its own lowest charge there. The elements have r²SCAN's structures and magnetic orders in each method, but for weak moments and moves worth under 0.05 eV, and any change that r²SCAN found in a larger supercell is added in each. Unless it's noted otherwise, the r²SCAN and rev-vdW-DF2 values are VASP's, shifted by our DFT code's difference from it on single points in r²SCAN. The HSE06 value comes from the same code and supercells as its levels, with no dispersion forces. The rev-vdW-DF2 value comes from single points in VASP on r²SCAN's structures and spins, at each charge within 0.5 eV of the lowest in r²SCAN. HSE06's and rev-vdW-DF2's formation energies haven't been checked against measurements. HSE06's value rests on elemental Nb, and a hybrid is poorly suited to a metal with partly filled d bands. The shift of VASP's values is 0.21 eV downwards.", "r²SCAN": {"program": "VASP, shifted towards our DFT code", "charge": 3, "energy_eV": -0.14}, "HSE06": {"program": "our DFT code", "charge": 3, "energy_eV": -0.25, "by_charge_with_fermi_level_at_valence_band_top_eV": {"+3": -6.05, "+2": -3.57, "+1": -0.01}}, "rev-vdW-DF2": {"program": "VASP, shifted towards our DFT code", "charge": 3, "energy_eV": 0.02}, "agreement": {"on_the_sign": "too near zero to tell", "spread_eV": 0.27, "spread_as_percent_of_the_mean_size": 198}}, "explaining_quantities": {"about": "These are for the first supercell, and the charges that came out stable, except those whose energy is only an estimate. Each functional relaxes from the last one's structure, and stops once it's predicted to gain under 8 meV more (16 in r²SCAN, after its first step), so distances may be a few hundredths of an Å off its own minimum, or still the last one's. One k-point can split bonds that should be equal, by as much as 6% for a soft centre in a narrow gap, and so a splitting of that size doesn't show a real distortion. A guest's move off its site may be false too. Orbitals are Kohn–Sham ones at the supercell's one k-point, which misses the band edges, and count from that functional's own valence-band top with no correction for the cell's charge, so they aren't transition levels. The nearest atoms needn't all be bonded.", "host_band_edges_on_r²SCAN's_structure_with_the_mean_potentials_aligned": {"r²SCAN": {"valence_band_top_eV": 0.0, "conduction_band_bottom_eV": 2.66}, "HSE06": {"valence_band_top_eV": -0.92, "conduction_band_bottom_eV": 2.95}}, "host_static_permittivity_in_r²SCAN_principal_values": [6.5, 6.9, 7.7], "r²SCAN": {"moments_and_shares": "within VASP's atomic spheres", "nearest_atoms_of_the_replaced_atom_Å": {"O": [1.96, 1.96, 1.97, 1.97]}, "by_charge": {"+3": {"no_atom_moved_in_this_functional": true, "nearest_atoms_Å": {"O": [1.86, 1.87, 1.87, 1.87]}, "guest_off_its_site_Å": 0.06, "largest_move_of_a_host_atom_Å": 0.18, "the_cell's_moment_μB": 0, "highest_filled_orbital": {"eV": -0.23, "percent_on_the_guest": 0}, "lowest_empty_orbital": {"eV": 3.09, "percent_on_the_guest": 73}}, "+2": {"nearest_atoms_Å": {"O": [1.92, 1.93, 1.97, 2.0]}, "guest_off_its_site_Å": 0.19, "largest_move_of_a_host_atom_Å": 0.2, "the_cell's_moment_μB": 1, "moment_on_the_guest_μB": 0.75, "highest_filled_orbital": {"eV": 2.54, "percent_on_the_guest": 76}, "lowest_empty_orbital": {"eV": 3.27, "percent_on_the_guest": 17}}, "+1": {"nearest_atoms_Å": {"O": [1.93, 1.95, 2.0, 2.04]}, "guest_off_its_site_Å": 0.27, "largest_move_of_a_host_atom_Å": 0.21, "the_cell's_moment_μB": 2, "moment_on_the_guest_μB": 0.91, "highest_filled_orbital": {"eV": 3.21, "percent_on_the_guest": 24}, "lowest_empty_orbital": {"eV": 3.34, "percent_on_the_guest": 3}}}}, "HSE06": {"moments_and_shares": "Hirshfeld's and Voronoi's, in our DFT code", "nearest_atoms_of_the_replaced_atom_Å": {"O": [1.96, 1.96, 1.97, 1.98]}, "by_charge": {"+3": {"nearest_atoms_Å": {"O": [1.85, 1.85, 1.86, 1.86]}, "guest_off_its_site_Å": 0.05, "largest_move_of_a_host_atom_Å": 0.18, "the_cell's_moment_μB": 0, "highest_filled_orbital": {"eV": -0.24, "percent_on_the_guest": 0}, "lowest_empty_orbital": {"eV": 4.45, "percent_on_the_guest": 4}}, "+2": {"nearest_atoms_Å": {"O": [1.91, 1.92, 1.97, 2.0]}, "guest_off_its_site_Å": 0.21, "largest_move_of_a_host_atom_Å": 0.2, "the_cell's_moment_μB": 1, "moment_on_the_guest_μB": 0.78, "highest_filled_orbital": {"eV": 2.73, "percent_on_the_guest": 64}, "lowest_empty_orbital": {"eV": 4.51, "percent_on_the_guest": 3}}, "+1": {"nearest_atoms_Å": {"O": [1.91, 1.95, 1.99, 2.03]}, "guest_off_its_site_Å": 0.25, "largest_move_of_a_host_atom_Å": 0.21, "the_cell's_moment_μB": 2, "moment_on_the_guest_μB": 1.0, "highest_filled_orbital": {"eV": 4.12, "percent_on_the_guest": 17}, "lowest_empty_orbital": {"eV": 4.57, "percent_on_the_guest": 2}}}}, "DD-RSH-CAM": {"moments_and_shares": "Hirshfeld's and Voronoi's, in our DFT code", "nearest_atoms_of_the_replaced_atom_Å": {"O": [1.96, 1.96, 1.96, 1.97]}, "by_charge": {"+3": {"nearest_atoms_Å": {"O": [1.83, 1.84, 1.85, 1.85]}, "guest_off_its_site_Å": 0.05, "largest_move_of_a_host_atom_Å": 0.19, "the_cell's_moment_μB": 0, "highest_filled_orbital": {"eV": -0.29, "percent_on_the_guest": 0}, "lowest_empty_orbital": {"eV": 6.31, "percent_on_the_guest": 2}}, "+2": {"nearest_atoms_Å": {"O": [1.9, 1.91, 1.96, 1.99]}, "guest_off_its_site_Å": 0.19, "largest_move_of_a_host_atom_Å": 0.19, "the_cell's_moment_μB": 1, "moment_on_the_guest_μB": 0.79, "highest_filled_orbital": {"eV": 2.83, "percent_on_the_guest": 64}, "lowest_empty_orbital": {"eV": 6.38, "percent_on_the_guest": 3}}, "+1": {"nearest_atoms_Å": {"O": [2.01, 2.01, 2.02, 2.14]}, "guest_off_its_site_Å": 0.25, "largest_move_of_a_host_atom_Å": 0.18, "the_cell's_moment_μB": 2, "moment_on_the_guest_μB": 1.6, "highest_filled_orbital": {"eV": 3.5, "percent_on_the_guest": 68}, "lowest_empty_orbital": {"eV": 6.49, "percent_on_the_guest": 2}}}}}, "structure": {"host": {"relaxed_in": "r²SCAN", "relaxed_by": "our DFT code", "cell": {"a": 3.265, "b": 5.614, "c": 5.153}, "sites": [["Mg", "2a", 0, 0.1706, 0], ["Zn", "2b", 0.5, 0.333, 0.5002], ["O", "2a", 0, 0.1638, 0.6163], ["O", "2b", 0.5, 0.3324, 0.1146]], "starting_structure": "an ordered model of a disordered alloy, made by putting other elements into a structure from the Materials Project or the Crystallography Open Database and relaxing it with the learned potential PET-OMat"}, "defect_in_r²SCAN": {"supercell_vectors_Å": [[-6.529, 5.614, 5.153], [-6.529, 5.614, -5.153], [-6.529, -5.614, 5.153]], "the_16_nearest_atoms_from_the_guest_by_charge_Å": {"+3": [["O", 0.0, -1.78, 0.54], ["O", 0.0, -0.04, -1.87], ["O", 1.57, 0.89, 0.49], ["O", -1.57, 0.89, 0.49], ["O", 0.0, -0.02, 2.97], ["Mg", 0.0, -1.95, 2.61], ["Zn", 1.69, 0.96, 2.67], ["Zn", -1.69, 0.96, 2.67], ["Mg", 3.34, 0.01, -0.07], ["Mg", -3.35, 0.01, -0.07], ["Mg", 0.0, -1.96, -2.72], ["Zn", 1.64, 2.95, -0.1], ["Zn", -1.65, 2.95, -0.1], ["Zn", 1.75, 1.0, -2.73], ["Zn", 1.77, -2.9, -0.1], ["Zn", -1.77, -2.9, -0.1]], "+2": [["O", 1.6, 1.0, 0.37], ["O", -0.13, -1.88, 0.41], ["O", -1.69, 0.93, 0.45], ["O", -0.02, -0.04, -2.0], ["O", -0.05, -0.02, 2.8], ["Zn", 1.64, 0.98, 2.5], ["Mg", -0.06, -1.97, 2.45], ["Zn", -1.77, 0.99, 2.5], ["Mg", 3.29, 0.03, -0.2], ["Zn", 1.66, -2.87, -0.21], ["Zn", 1.59, 2.95, -0.24], ["Zn", -1.7, 2.89, -0.21], ["Mg", -3.36, 0.03, -0.2], ["Mg", -0.05, -1.91, -2.8], ["Zn", 1.63, 0.97, -2.82], ["Zn", -1.81, -2.88, -0.23]], "+1": [["O", -0.11, -1.89, 0.36], ["O", 1.59, 1.07, 0.34], ["O", -1.69, 1.02, 0.33], ["O", -0.07, 0.0, -2.04], ["O", -0.06, 0.03, 2.72], ["Mg", -0.08, -1.93, 2.41], ["Zn", 1.64, 1.04, 2.44], ["Zn", -1.78, 1.03, 2.4], ["Mg", 3.26, 0.09, -0.27], ["Zn", 1.67, -2.82, -0.3], ["Mg", -3.37, 0.09, -0.27], ["Zn", -1.83, -2.83, -0.31], ["Zn", 1.57, 3.01, -0.31], ["Zn", 1.58, 1.0, -2.86], ["Mg", -0.07, -1.85, -2.87], ["Zn", -1.71, 2.96, -0.29]]}}}, "notes": {"on all the methods": ["Charges from +3 to −1 were calculated, in a supercell of 64 atoms whose images lie 10.0 Å apart. There, at one mean-value k-point, away from Γ, VASP relaxed 48 defect structures with PBEsol, and then, with r²SCAN, the best at each charge that the defect held. A relaxation stops, often at its first step in the second functional, once it is predicted to gain under 4 meV more in the first or 8 meV in the second (16 after its first step), and that gain is counted. One that runs out of steps may have up to 50 meV left. The size correction (after Kumagai and Oba) uses a static permittivity of 6.5 to 7.7 by axis. Of the structures in PBEsol, 20 began from random distortions, at charges of +3, +2 and +1, and one of these came to no usable end. Where PBEsol left other forms near the best there, the lowest few were relaxed in r²SCAN too. Last, one in PBEsol began from the best structure of a nearby charge. That stage found no clearly lower state that is counted.", "Only the nearest neighbours are listed, so longer bonds may be left out.", "Every value leaves out spin–orbit coupling, which in r²SCAN hardly changes the host's gap.", "The host was relaxed with its symmetry kept. On a coarser k-mesh that both codes took, VASP's gap with the supercell's PAW files differs from our DFT code's in HSE06 by −0.040 eV (−1.0%), and in DD-RSH-CAM by −0.059 eV (−1.0%). The conduction-band bottom is set by our DFT code's gap, so depths below it from VASP's cells would change by as much against VASP's own.", "DD-RSH-CAM's share of exact exchange comes from the electronic permittivity in r²SCAN, and wasn't made self-consistent. Fitted to the screening in the random-phase approximation on r²SCAN's bands, its inverse range is 1.39 Å⁻¹.", "The search can still miss a lower structure. In 91 settled defects of a random sample, twelve further random starting structures at each charge that they held lowered the least energy at some Fermi level by over 0.1 eV in 11, in r²SCAN's first supercell. The median of those falls was 0.4 eV (17% of the gap), and the largest 1.9 eV. Counting unstable charges too, 27 of 424 states fell by over 0.1 eV. This record's values include no such further random structures.", "To scale any error here, 0.1 eV is 2.6% of this crystal's gap in HSE06. The tests and other runs of ours that the methods' notes cite mostly used earlier builds of the programs."], "on r²SCAN": ["Aligned by the mean electrostatic potential, HSE06's valence-band top lies 0.92 eV below r²SCAN's, and its conduction-band bottom 0.29 eV above r²SCAN's, whose gap is 2.66 eV with the supercell's settings. Unless it is said below, a deep level stays put while those edges move, so its depth changes by that edge's shift.", "With r²SCAN, VASP also relaxed the states that are stable or nearly so in a larger supercell, of 160 atoms whose images lie 13.1 Å apart, and corrected them likewise. That changed their energies by −0.14 eV at +3, −0.07 eV at +2 and −0.18 eV at +1. The results include those changes, while the structures and the relaxation that follows a capture are the first cell's. Any other charge takes the change of the nearest one that was repeated. Counting from the valence-band top, the first cell alone gave (+3/+2) at 2.45 eV; (+2/+1) at 3.75 eV; (+1/0) not settled. A still larger cell might move (+2/+1) and the formation energy by up to as much again, either way.", "The level (+1/0) isn't given: a further electron may well be held like the one before it, but this method can't show how deeply. It isn't known whether the defect can turn negative. At a charge of +1 the electron has a wide orbital made of the band's own states, so that electron's energy is counted from the conduction-band bottom, and moves with it from r²SCAN to HSE06.", "At a charge of +3, it has 4 O at 1.87 Å, where Mg had 4 O at 1.97 Å. At a charge of +2, with one unpaired electron and 89% of the atoms' spin on one Nb, it has 4 O at 1.92 to 2.00 Å, where Mg had 4 O at 1.97 Å. At a charge of +1, with two unpaired electrons and 65% of the atoms' spin on one Nb, it has 4 O at 1.93 to 2.04 Å, where Mg had 4 O at 1.97 Å, and lies 0.3 Å off the site.", "These energies put the crystal 51 meV per atom above its competing phases of other formulas, so it is taken as level with them, which narrows the chemical potentials' range or fixes them.", "At a charge of +2 the defect can capture a hole from the valence-band top, which frees 2.52 eV. The atoms then move, by 2.3 amu^½ Å in mass-weighted distance, and give 1.14 eV to phonons, so the emission peaks at 1.38 eV. Of that relaxation, 0.35 eV is the correction for the cell's size, mostly for the ions' polarisation beyond it. The motion and its forces are only those within the cell. By the forces that set off that motion, the phonons' mean energy is 71 meV, and so the Huang–Rhys factor is 16. That makes the band 0.67 eV wide at half its height in the cold, and 0.71 eV at 300 K. The two states' parabolas cross 0.42 eV up, which is the classical barrier to capture without light. Any error in HSE06's gap passes into these energies. Stiff modes rule the phonons' mean energy, so the Huang–Rhys factor is a lower bound. This isn't the light of a transition within Nb's own d or f shells, which wasn't calculated. In our tests of an earlier version of this method in GaN, emission peaks were 0.15 to 0.9 eV too low, or 4 to 26% of its gap.", "Where Nb has a partly filled d or f shell, its levels are less sure, since r²SCAN misplaces such a shell.", "These numbers aren't settled, and are only for information. With the Fermi level at the valence-band top, the formation energy came out at 3.75 eV or less at a charge of 0. A bound isn't a run's energy, but that of the next charge with a weakly bound carrier added.", "With the Fermi level at the valence-band top, the formation energy is 9.00 eV at a charge of −1. By these runs that charge is never stable, and in a larger cell the defect may not keep it.", "O₂ is taken as no richer than at 1000 K and 1 bar, and all else is at 0 K. With the Fermi level less than 2.06 eV above the valence-band top its energy is below zero, so it would form until it had pushed the Fermi level back. No growth is in equilibrium with so unstable a crystal. ", "The size correction reaches 3.3 eV in the first supercell, so the energy at a charge of +3 and +2 is less sure. HSE06 often makes so wide a gap too narrow, by a few tenths of an eV or, in the widest, by over 2 eV, so levels may lie further from one edge or both than is given, and one just inside the true gap may be missed. The edges' error also passes into the formation energies of charged states, and of those with a shallow or localised carrier.", "The chemical potentials rest on energies at 0 K in r²SCAN, by our DFT code, of the elements, the host and any competing phases, each relaxed within its symmetry and searched for lower magnetic states in small cells. Those phases were picked from lists of known and predicted crystals by earlier calculations and learned potentials' estimates, so one may have been missed. Unmeasured cells that seem to be only the host with a little of the guest weren't counted."], "on HSE06": ["Our DFT code then relaxed the perfect cell and five of the defect's structures in HSE06, on the same lattice. The perfect cell's atoms moved by up to 0.01 Å, which gained 0.01 eV, and the defect's structures were given the same moves beforehand. The valence-band top and the gap of 3.87 eV are HSE06's by our DFT code for the crystal's own cell, whose atoms were relaxed likewise, but on a k-mesh and with its symmetry kept. That hardly changed the gap.", "A carrier is widely spread in the hybrid. Such an electron's level is less sure, and for interstitial 3d metals in Si has come out too shallow.", "At each structure's end our DFT code searched for a lower electronic state, with the net spin free. The atoms were held in that search, so it can miss a state that is lower only once they have moved. For the states that count it found none more than 0.03 eV lower.", "With r²SCAN, VASP also relaxed the states that are stable or nearly so in a larger supercell, of 160 atoms whose images lie 13.1 Å apart, and corrected them likewise. That changed their energies by −0.14 eV at +3, −0.07 eV at +2 and −0.18 eV at +1. HSE06 wasn't run in that cell, and its energies at those charges are given the same changes. A still larger cell might move a level by up to as much again, either way. Any other charge takes the change of the nearest one that was repeated.", "As the Fermi level rises through the gap, the defect's charge goes from +3 to +2, then +1, then 0. (+3/+2) lies 2.48 eV above the valence-band top and 1.38 eV below the conduction-band bottom. (+2/+1) lies 3.56 eV above the valence-band top and 0.31 eV below the conduction-band bottom. (+1/0) isn't settled: at a charge of 0, a further electron may well be held like the one before it, but this method can't show by how much. It isn't known whether the defect can turn negative.", "Counting from the valence-band top, the study from r²SCAN's energies, in the same gap, has (+3/+2) at 2.52 eV; (+2/+1) at 3.64 eV; (+1/0) not settled.", "At a charge of +3, it has 4 O at 1.86 Å, where Mg had 4 O at 1.97 Å. At a charge of +2, with one unpaired electron and 78% of the atoms' spin on one Nb, it has 4 O at 1.91 to 2.00 Å, where Mg had 4 O at 1.97 Å. At a charge of +1, with two unpaired electrons and 50% of the atoms' spin on one Nb, it has 4 O at 1.91 to 2.03 Å, where Mg had 4 O at 1.97 Å, and lies 0.3 Å off the site.", "In HSE06 some of the charge is in a band at a charge of 0, so that state is left out.", "The defect's own relaxation in HSE06 gained 0.04 eV at +3, 0.03 eV at +2, 0.03 eV at +1 and 0.17 eV at −1. At a charge of +1 a carrier has a wide orbital, which in so small a cell gains up to 0.17 eV too much by exchange with itself, so it may be bound that much less.", "At a charge of +2 the defect can capture a hole from the valence-band top, which frees 2.48 eV. The atoms then move, by 2.7 amu^½ Å in mass-weighted distance, and give 1.30 eV to phonons, so the emission peaks at 1.18 eV. Of that relaxation, 0.38 eV is the correction for the cell's size, mostly for the ions' polarisation beyond it. The motion and its forces are only those within the cell. By the forces that set off that motion, the phonons' mean energy is 74 meV, and so the Huang–Rhys factor is 18. That makes the band 0.73 eV wide at half its height in the cold, and 0.77 eV at 300 K. The two states' parabolas cross 0.27 eV up, which is the classical barrier to capture without light. Any error in HSE06's gap passes into these energies. Stiff modes rule the phonons' mean energy, so the Huang–Rhys factor is a lower bound. This isn't the light of a transition within Nb's own d or f shells, which wasn't calculated. This hybrid's light, as it's calculated here, wasn't checked against measurement.", "Where Nb has a partly filled d or f shell, its levels are less sure, since its starting structures and spins come from semilocal functionals, and a hybrid too can misplace such a shell.", "These further numbers aren't settled. A state at a charge of 0 isn't counted, since some of the charge is in a band. If it is counted, then by HSE06's own states, at +3, +2, +1, 0 and −1, (+1/0) lies 0.29 eV inside the conduction band. The energy of so spread an electron depends on the cell. At its one k-point, the perfect crystal's lowest empty level lies 0.88 eV above the conduction-band bottom, and the electron gains up to 0.17 eV by exchange with itself.", "HSE06 often makes so wide a gap too narrow, by a few tenths of an eV or, in the widest, by over 2 eV, so levels may lie further from one edge or both than is given, and one just inside the true gap may be missed."], "on DD-RSH-CAM": ["Our DFT code then relaxed the perfect cell and five of the defect's structures in DD-RSH-CAM, on the same lattice. The perfect cell's atoms moved by up to 0.01 Å, which gained 0.01 eV, and the defect's structures were given the same moves beforehand. The valence-band top and the gap of 5.73 eV are DD-RSH-CAM's by our DFT code for the crystal's own cell, whose atoms were relaxed likewise, but on a k-mesh and with its symmetry kept. That widened the gap by 0.01 eV. DD-RSH-CAM's share of exact exchange falls from 100% at short range to 30% at long range, which is the inverse of the crystal's electronic permittivity, and is half way between at 0.3 Å.", "At each structure's end our DFT code searched for a lower electronic state, with the net spin free. The atoms were held in that search, so it can miss a state that is lower only once they have moved. For the states that count it found none more than 0.03 eV lower.", "With r²SCAN, VASP also relaxed the states that are stable or nearly so in a larger supercell, of 160 atoms whose images lie 13.1 Å apart, and corrected them likewise. That changed their energies by −0.14 eV at +3, −0.07 eV at +2 and −0.18 eV at +1. DD-RSH-CAM wasn't run in that cell, and its energies at those charges are given the same changes. A still larger cell might move a level by up to as much again, either way. Any other charge takes the change of the nearest one that was repeated.", "As the Fermi level rises through the gap, the defect's charge goes from +3 to +2, then +1, then 0. (+3/+2) lies 3.62 eV above the valence-band top and 2.11 eV below the conduction-band bottom. (+2/+1) lies 4.33 eV above the valence-band top and 1.40 eV below the conduction-band bottom. (+1/0) isn't settled: at a charge of 0, a further electron may well be held like the one before it, but this method can't show by how much. It isn't known whether the defect can turn negative.", "Counting from the valence-band top, the study from r²SCAN's energies, in HSE06's gap of 3.9 eV, has (+3/+2) at 2.52 eV; (+2/+1) at 3.64 eV; (+1/0) not settled. That puts (+3/+2) 1.35 eV and (+2/+1) 0.23 eV below HSE06's conduction-band bottom.", "At a charge of +3, it has 4 O at 1.84 Å, where Mg had 4 O at 1.97 Å. At a charge of +2, with one unpaired electron and 79% of the atoms' spin on one Nb, it has 4 O at 1.90 to 1.99 Å, where Mg had 4 O at 1.97 Å. At a charge of +1, with two unpaired electrons and 80% of the atoms' spin on one Nb, it has 4 O at 2.01 to 2.14 Å, where Mg had 4 O at 1.97 Å.", "In DD-RSH-CAM some of the charge is in a band at a charge of 0, so that state is left out.", "The defect's own relaxation in DD-RSH-CAM gained 0.10 eV at +3, 0.04 eV at +2, 0.52 eV at +1 and 0.30 eV at −1.", "At a charge of +2 the defect can capture a hole from the valence-band top, which frees 3.62 eV. The atoms then move, by 2.7 amu^½ Å in mass-weighted distance, and give 1.51 eV to phonons, so the emission peaks at 2.11 eV. Of that relaxation, 0.40 eV is the correction for the cell's size, mostly for the ions' polarisation beyond it. The motion and its forces are only those within the cell. By the forces that set off that motion, the phonons' mean energy is 78 meV, and so the Huang–Rhys factor is 19. That makes the band 0.81 eV wide at half its height in the cold, and 0.85 eV at 300 K. The two states' parabolas cross 0.74 eV up, which is the classical barrier to capture without light. Any error in DD-RSH-CAM's gap passes into these energies. Stiff modes rule the phonons' mean energy, so the Huang–Rhys factor is a lower bound. This isn't the light of a transition within Nb's own d or f shells, which wasn't calculated. This hybrid's light, as it's calculated here, wasn't checked against measurement.", "Where Nb has a partly filled d or f shell, its levels are less sure, since its starting structures and spins come from semilocal functionals, and a hybrid too can misplace such a shell.", "These further numbers aren't settled. A state at a charge of 0 isn't counted, since some of the charge is in a band. If it is counted, then by DD-RSH-CAM's own states, at +3, +2, +1, 0 and −1, (+1/0) lies 0.54 eV inside the conduction band. The energy of so spread an electron depends on the cell. At its one k-point, the perfect crystal's lowest empty level lies 0.90 eV above the conduction-band bottom, and the electron gains up to 0.57 eV by exchange with itself.", "In our tests on oxides of Zn, Cd or main-group metals, DD-RSH-CAM's gap was usually wider than the measured one, in nine of them by 0.7 eV on average. So this gap may be too wide, and levels may lie nearer one edge or both than is given."]}, "run_times": ["HSE06 single point, with a search for lower states, in our DFT code, 2 runs (64 atoms): 72 to 159 s each on 8 vCPUs (AMD EPYC).", "HSE06 relaxation, with a search for lower states, in our DFT code, 7 runs (64 atoms): 133 to 1,423 s each on 8 vCPUs (AMD EPYC, Intel Xeon).", "HSE06 band edges of the host in our DFT code (8 atoms): 12 s on 16 vCPUs (AMD EPYC).", "HSE06 relaxation of the host's own cell in our DFT code (8 atoms): 16 s on 8 vCPUs (AMD EPYC).", "HSE06 band edges of the host in our DFT code (8 atoms): 24 s on 8 vCPUs (AMD EPYC).", "DD-RSH-CAM single point, with a search for lower states, in our DFT code, 2 runs (64 atoms): 240 to 299 s each on 8 vCPUs (AMD EPYC, Intel Xeon).", "DD-RSH-CAM relaxation, with a search for lower states, in our DFT code, 7 runs (64 atoms): 191 to 2,968 s each on 8 vCPUs (AMD EPYC, Intel Xeon).", "DD-RSH-CAM band edges of the host in our DFT code (8 atoms): 14 s on 16 vCPUs (AMD EPYC).", "DD-RSH-CAM relaxation of the host's own cell in our DFT code (8 atoms): 81 s on 8 vCPUs (Intel Xeon).", "DD-RSH-CAM band edges of the host in our DFT code (8 atoms): 54 s on 8 vCPUs (Intel Xeon).", "HSE06 single point of a reference in our DFT code, 2 runs (1 to 2 atoms): 20 to 24 s each on 8 vCPUs (AMD EPYC).", "r²SCAN single point, with a search for lower states, in our DFT code, 4 runs (64 atoms): 26 to 79 s each on 8 vCPUs (AMD EPYC).", "r²SCAN single point of a reference in our DFT code, 2 runs (1 to 2 atoms): 4 to 5 s each on 8 vCPUs (AMD EPYC).", "G₀W₀ of the host in our DFT code (8 atoms): 10 s on 16 vCPUs (AMD EPYC).", "G₀W₀ of a doped supercell in our DFT code (64 atoms): 122 s on 16 vCPUs (AMD EPYC)."]}